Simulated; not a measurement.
{"formula": "Sr2LaAgTe4", "space_group": "P2/m", "property": "relaxed structure and formation energy", "method": {"name": "r²SCAN+rVV10", "program": "dft"}, "notes": ["A learned potential took the relaxation's first steps, and DFT finished it. No distortion of lower symmetry was looked for, except any that an order of spins or orbitals brings, so the crystal may be unstable against one.", "The values with spin–orbit coupling rest on a further run, with no atom moved. All the others leave it out.", "The hull is built from a list of measured and predicted phases of these elements, in the same method. Most of those were relaxed by a learned potential and then loosely by DFT, which in a few left the potential's cell as it was.", "In our tests the cohesive energies of 22 transition metals missed by 0.4 eV per atom on average, and a compound carries its elements' errors in proportion.", "A label such as Sr1 counts that element's sites, in the structure's order.", "Our list of phases has no other structure of this formula, so none was compared.", "r²SCAN+rVV10 puts Cu's and Ag's filled d levels too high, so such a compound's gap is typically 0.6 to 1.1 eV too narrow, and can close."], "values": {"formation_energy_eV_per_atom": -1.529, "energy_above_hull_meV_per_atom": 107, "cohesive_energy_eV_per_atom": 4.19, "band_gap_eV": 0.88, "gap_is_direct": false, "least_direct_gap_eV": 1.27, "density_g_per_cm3": 5.64, "volume_Å3_per_atom": 34.31, "magnetic_order": "none", "formation_energy_with_spin_orbit_eV_per_atom": -1.522, "band_gap_with_spin_orbit_eV": 0.84, "least_direct_gap_with_spin_orbit_eV": 1.1, "dimensions_of_bonding": 3, "is_polar": false, "nearest_neighbours_Å": {"Ag–Te": 3.15, "La–Te": 3.21, "Sr–Te": 3.28}, "neighbours": {"Ag": "6 Te (4 at 3.15 and 2 at 3.21 Å) [AgTe₆ octahedron, angles 86 to 94°]", "Sr1": "6 Te (4 at 3.28 and 2 at 3.31 Å) [SrTe₆ octahedron, angles 87 to 93°]", "Sr2": "6 Te (2 at 3.30 and 4 at 3.35 Å) [SrTe₆ octahedron]", "La": "6 Te (2 at 3.21 and 4 at 3.22 Å) [LaTe₆ octahedron]", "Te1": "1 Ag at 3.21 Å, 2 La at 3.22 Å and 3 Sr (2 at 3.28 and 1 at 3.30 Å)", "Te2": "2 Ag at 3.15 Å, 1 La at 3.21 Å and 3 Sr (1 at 3.31 and 2 at 3.35 Å)"}, "lowest_mixture_of_other_formulas": [{"formula": "SrTe", "space_group": "Fm-3m", "share_of_atoms": 0.5, "formation_energy_eV_per_atom": -2.04, "structure_is_from": "the Materials Project"}, {"formula": "LaTe2", "space_group": "P4bm", "share_of_atoms": 0.375, "formation_energy_eV_per_atom": -1.642, "structure_is_from": "the Materials Project"}, {"formula": "Ag", "share_of_atoms": 0.125}], "energy_above_that_mixture_meV_per_atom": 107}, "structure": {"cell": {"a": 7.902, "b": 4.625, "c": 7.989, "beta": 109.94}, "sites": [["Ag", "1a", 0, 0, 0], ["Sr", "1f", 0, 0.5, 0.5], ["Sr", "1g", 0.5, 0, 0.5], ["La", "1e", 0.5, 0.5, 0], ["Te", "2m", 0.2514, 0, 0.7587], ["Te", "2n", 0.2382, 0.5, 0.2306]], "relaxed_in": "r²SCAN+rVV10", "before_relaxation": {"source": "a calculated one from the Alexandria database", "space_group": "P2/m", "cell": {"a": 7.993, "b": 4.652, "c": 8.044, "beta": 110.14}, "sites": [["Ag", "1a", 0, 0, 0], ["Sr", "1f", 0, 0.5, 0.5], ["Sr", "1g", 0.5, 0, 0.5], ["La", "1e", 0.5, 0.5, 0], ["Te", "2m", 0.2543, 0, 0.7583], ["Te", "2n", 0.2375, 0.5, 0.228]]}}, "notes_on_the_results": {"notes": ["Through its 6 Te, Ag shares edges with 2 Ag, 6 Sr and 4 La, and corners with 6 Sr. Through its 6 Te, Sr1 shares edges with 4 Ag, 6 Sr and 2 La, and corners with 6 La. Through its 6 Te, Sr2 shares edges with 2 Ag, 6 Sr and 4 La, and corners with 6 Ag. Through its 6 Te, La shares edges with 4 Ag, 6 Sr and 2 La, and corners with 6 Sr.", "The formation energy is relative to fcc Ag, fcc Sr (ferromagnetic in r²SCAN+rVV10, unlike the real metal; the moments lower that metal by about 8 meV per Sr atom), double hcp La and trigonal Te.", "No moments survive from a start with parallel spins.", "The band gap is indirect, from the zone-boundary point k = (0.5, 0, 0) to Γ. The least direct gap lies at a point near k = (0.01, 0.05, −0.01). Here k is in the reciprocal axes of the conventional cell."], "on_the_method": {"known_error": "On compounds with a large volume per atom in our tests, it missed measured formation enthalpies by 0.06 eV per atom and volumes by 1.7% on average. Its competing phases and elements may have used any of our builds. Put on one zero, their energies agreed within 0.13 meV per atom in nine of ten, but about one magnetic run in fifty ended in another state."}}, "run_times": {"relaxation_and_ground_state": ["The learned potential PET-MAD, first guess at the structure, which DFT may not use (8 atoms): 12 s on 4 vCPUs (AMD EPYC).", "r²SCAN+rVV10 single point, 3 runs (8 atoms): from 10 s (48 k-points) to 21 s (128 k-points) on 4 vCPUs (AMD EPYC), summing to 43 s.", "r²SCAN+rVV10 relaxation (8 atoms, 80 k-points, 4 steps): 10 s on 16 vCPUs (AMD EPYC).", "r²SCAN+rVV10 single point with band energies, 2 runs (8 atoms, 80 k-points): 9 s (bands at 61 k-points) and 14 s (bands at 141 k-points) on 16 vCPUs (AMD EPYC).", "r²SCAN+rVV10 single point with band energies (8 atoms, 80 k-points, bands at 23 k-points): 14 s on 4 vCPUs (AMD EPYC).", "r²SCAN+rVV10+SOC single point with band energies (8 atoms, 48 k-points, bands at 13 k-points): 15 s on 16 vCPUs (AMD EPYC).", "Together these used 17 vCPU-minutes."]}}